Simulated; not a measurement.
{"formula": "BiRhGeO6", "space_group": "P-31c", "property": "orbital make-up of the electronic states", "method": {"name": "r²SCAN, with Löwdin's projections of the states", "program": "our DFT code", "known_error": "In our tests on 61 crystals, our DFT code and VASP agreed within 0.05 eV on a centre and 1 point on a share nine times in ten, but another choice of orbitals often changes a share by 10 to 60% of itself, and typically moves a centre by 0.1 eV, or by 0.3 for an early metal's d and 0.7 for a metal's p."}, "notes": ["Our DFT code projects the states on free atoms' orbitals, made orthogonal by Löwdin's method, and our own script averages over energy, so counts and shares are approximate.", "A shell's centre is the mean energy of the middle 80% of its filled states, over all its element's atoms, and its marks are the means around their 10% and 90% points. Its count includes its share of the bonds, so a formally empty shell has one too.", "What a shell has below the lowest energy that is counted, as in the 2s bands of N, O and F, is left out, so its count can be short.", "Energies are from the Fermi level, and states are counted down to −12 eV, or −17 for Bi 6s and Ge 4s. A shell may have gaps between its marks, so its centre is a mean and needn't be a level. Weight in a distant band can pull a mark far out, and the centre too.", "Densities of states are of both spins, and are converged to about 5%, except beside narrow peaks and in dips. Those at the Fermi level are averaged over about 0.1 eV, so beside a steep edge they take in its tail.", "The rest of the states lies in shells that aren't named, such as most elements' outer s, or in no orbital, as between the atoms. Most metals' empty p shells aren't projected on, so their neighbours' counts and shares take in part of that weight.", "These states are calculated without spin–orbit coupling, which would split Bi 6p.", "The remaining notes are on the crystal's structure and ground state.", "Without a U, r²SCAN can turn an insulating oxide or halide with moments into a metal.", "The magnetic orders were compared without spin–orbit coupling, which is strong on Rh, and can change which is lowest.", "r²SCAN can give a metal moments that are too large, or that the real one lacks, and can choose the wrong order."], "caution": "The crystal's structure or ground state is in some doubt; see the notes after the results.", "structure": {"cell": {"a": 5.073, "c": 9.789}, "sites": [["Bi", "2b", 0, 0, 0], ["Rh", "2c", "1/3", "2/3", 0.25], ["Ge", "2d", "2/3", "1/3", 0.25], ["O", "12i", 0.0088, 0.3766, 0.6415]], "relaxed_in": "r²SCAN", "starting_structure": "a calculated one from the Alexandria database"}, "values": {"filled_shells": {"Bi 6s": {"electrons_per_atom": 1.8, "centre_eV": -8.74, "lower_mark_eV": -10.5, "upper_mark_eV": -1.2}, "Bi 6p": {"electrons_per_atom": 1.2, "centre_eV": -4.64, "lower_mark_eV": -7.0, "upper_mark_eV": -2.0}, "Rh 4d": {"electrons_per_atom": 6.8, "centre_eV": -3.99, "lower_mark_eV": -6.7, "upper_mark_eV": -0.6}, "Ge 4s": {"electrons_per_atom": 0.6, "centre_eV": -7.85, "lower_mark_eV": -9.4, "upper_mark_eV": -3.9}, "Ge 4p": {"electrons_per_atom": 0.9, "centre_eV": -5.33, "lower_mark_eV": -6.9, "upper_mark_eV": -2.5}, "O 2p": {"electrons_per_atom": 4.9, "centre_eV": -3.58, "lower_mark_eV": -6.9, "upper_mark_eV": -1.2}}, "states_at_the_fermi_level_per_eV_per_atom": 0.16, "mean_states_per_eV_per_atom_in_ranges_from_the_fermi_level": {"−1.5 to 0 eV": 0.38, "−0.3 to 0 eV": 0.3, "0 to 0.3 eV": 0.38, "0 to 1.5 eV": 0.15}, "shares_at_the_fermi_level_percent": {"O 2p": 49, "Rh 4d": 45, "Bi 6p": 2, "Bi 6s": 1, "Ge 4p": 1, "the rest": 2}, "states_at_the_fermi_level_per_eV_per_atom_of_its_element": {"Bi 6s": 0.018, "Bi 6p": 0.022, "Rh 4d": 0.66, "Ge 4s": 0.004, "Ge 4p": 0.013, "O 2p": 0.12}}, "ground_state": {"method": "r²SCAN", "program": "our DFT code", "energy_above_hull_meV_per_atom": 73, "magnetic_order": "antiferromagnetic"}, "notes_on_the_results": {"notes": ["Within 1.5 eV of the Fermi level the density of states, per eV and atom and averaged over about 0.1 eV, is highest (0.61) at the lower end of that range. Within 1.5 eV of the Fermi level it is lowest (0.000) at +1.45 eV.", "The remaining notes are on the crystal's structure and ground state.", "The Rh ions lie on a symmetry axis and, by a rough count from the net moment, may have their d level partly filled. Uniform strains that split it led to no clearly lower state, but no run started from a Jahn–Teller distortion that alternates from ion to ion. So r²SCAN could have missed a gap that needs such a distortion, or an order of the orbitals or charges."]}, "run_times": {"this_property": ["Our DFT code, r²SCAN single point with density of states (18 atoms, 256 k-points, 1,575-point k-mesh for the density of states, spin-polarised): 96 s on 16 vCPUs (AMD EPYC)."]}}